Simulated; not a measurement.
{"formula": "CsYTe3O8", "space_group": "R-3", "property": "the gap in a hybrid whose share of exact exchange follows the crystal's screening", "method": {"name": "a dielectric-dependent hybrid, starting from the crystal as relaxed in r²SCAN", "program": "dft", "run_in": "DD-r²SCANH with spin–orbit coupling", "in_general": "DD-r²SCANH is r²SCAN with a share 1/ε∞ of exact exchange at every range. Elements beyond Ni bring spin–orbit coupling, except beside some lanthanides. Zero-point motion, narrowing wide gaps by up to 1 eV, is omitted. Allowing for both, over 39 solids (Riemelmoser et al., 2026, Nat. Commun. 17, 8323) its mean error was 0.1 eV for gaps under 4.5 eV and 0.4 above. HSE06 rivals it only below 2 eV. The DFT code gives the permittivity and the levels, and our own scripts find the band edges among them.", "caveats": ["This hybrid has no fitted number, but its authors chose r²SCAN as its base by agreement with measured band gaps, and this crystal may have been among those compared."]}, "notes": ["The DFT code calculated the crystal as relaxed in r²SCAN, with no atom moved, in the dielectric-dependent hybrid DD-r²SCANH, which here is r²SCAN with 25.3% exact exchange at every range."], "structure": {"cell": {"a": 7.341, "c": 29.149}, "sites": [["Cs", "6c", 0, 0, 0.1422], ["Y", "3a", 0, 0, 0], ["Y", "3b", 0, 0, 0.5], ["Te", "18f", 0.0011, 0.4972, 0.9402], ["O", "6c", 0, 0, 0.261], ["O", "6c", 0, 0, 0.383], ["O", "18f", 0.0062, 0.2486, 0.9515], ["O", "18f", 0.0413, 0.5244, 0.1227]], "relaxed_in": "r²SCAN", "starting_structure": "a measured one from the Crystallography Open Database"}, "values": {"band_gap_by_DD-r²SCANH_in_eV": 5.63, "excess_of_the_least_direct_gap_over_the_band_gap_by_DD-r²SCANH_in_eV": 0.08, "electronic_permittivity_by_r²SCAN": 3.95}, "notes_on_the_results": {"notes": ["That share is the inverse of the electronic permittivity, which by perturbation theory in r²SCAN is 3.95, the mean of the principal values 3.75, 4.05 and 4.05.", "Band gap in DD-r²SCANH, with spin–orbit coupling: 5.63 eV, indirect, from a point near k = (0, 0.39, 0.55) to Γ. The least direct gap is 5.72 eV, at a point near k = (0.48, −0.19, 0.17). Without the coupling the band gap is 5.68 eV. Here k is in the reciprocal axes of the conventional cell."]}, "run_times": {"this_calculation": ["r²SCAN DFPT permittivity and Born charges with their ground state (26 atoms, 25 k-points, further k-points of its own for the field's response): 21 s on 16 vCPUs (AMD EPYC).", "r²SCAN-based global hybrid single point with band energies (26 atoms, 16 k-points, bands at 5 k-points): 88 s on 16 vCPUs (AMD EPYC).", "r²SCAN+SOC single point with band energies (26 atoms, 16 k-points, with a search for the band edges over many further k-points): 13 s on 16 vCPUs (AMD EPYC).", "r²SCAN-based global hybrid+SOC single point with band energies (26 atoms, 16 k-points, bands at 4 k-points): 7.6 min on 16 vCPUs (AMD EPYC).", "Together these used 2.6 vCPU-hours."]}}